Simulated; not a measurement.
{"formula": "CoRu5Al6", "space_group": "Immm", "property": "magnetic ground state among collinear orders", "method": {"name": "r²SCAN", "program": "dft", "known_error": "On metals of V to Ni other than oxides and halides in our tests, it told rightly whether a magnet has a net moment or is an antiferromagnet in 82 of 96, made strong magnets' net moments 14% too large on average, and gave moments to 13 of 22 that have no magnetic order. Its competing phases and elements may have used any of our builds. Put on one zero, their energies agreed within 0.13 meV per atom in nine of ten, but about one magnetic run in fifty ended in another state."}, "notes": ["The moments are spins alone, and a site's is that within a sphere whose radius is about 0.4 of its atom's shortest bond.", "A label such as Ru2 counts that element's sites, in the structure's order.", "r²SCAN puts the magnetic metals Cr, Fe and Co too low in energy beside many of their compounds, so one that has been made can seem unstable, most of all where that element is among its competing phases.", "Plain r²SCAN's moments in the antiferromagnetic metals that we tested were about right where the measured ones are large, but 1 to 2 μB too high where those are about 2 μB or less. Plain r²SCAN also gives moments, small or large, to many metals that have no magnetic order."], "caution": "Some of these results are doubtful; see the notes after them.", "structure": {"cell": {"a": 4.185, "b": 5.95, "c": 12.546}, "sites": [["Co", "2a", 0, 0, 0], ["Ru", "2d", 0.5, 0, 0.5], ["Ru", "4i", 0, 0, 0.334], ["Ru", "4j", 0.5, 0, 0.1639], ["Al", "4h", 0, 0.2524, 0.5], ["Al", "8l", 0, 0.2484, 0.1663]], "relaxed_in": "r²SCAN", "starting_structure": "a calculated one from the Alexandria database"}, "values": {"magnetic_order": "antiferromagnetic", "kind_of_order_is_decided_in_this_method": true, "net_moment_μB_per_formula_unit": 0.0, "site_moments_μB": {"Co": [0.82, -0.82], "Ru2": [0.04, -0.04]}, "list_of_orders": [{"order": "spins opposed in none of the Co–Co pairs at 4.18 Å and all at 5.93 Å (0.6 μB on Co)", "energy_meV_per_magnetic_atom": -5.4}, {"order": "the ground state's order (spins opposed in all of the Co–Co pairs at 4.18 Å and all at 5.93 Å)", "energy_meV_per_magnetic_atom": -5.3}, {"order": "no moments", "energy_meV_per_magnetic_atom": 0}]}, "ground_state": {"method": "r²SCAN", "program": "dft", "energy_above_hull_meV_per_atom": 9}, "notes_on_the_results": {"notes": ["By their coarse meshes of k-points, the list's energies can be several meV off.", "Spins are opposed in all of the Co–Co pairs at 4.19 Å and in all at 5.95 Å. The spins form alternating (110) layers, 3.4 Å apart. Only some starts reach its moments, and DFT often gives such a metal moments that the real one lacks, so this one's may not be real.", "This is the lowest state found from eight collinear starts. The list's distances and energies, per Co, are from rougher runs with fewer k-points, on the structure relaxed from parallel spins. With the two compared states relaxed and with the full k-points, this state lies 13.5 meV per Co below the state without moments."]}}